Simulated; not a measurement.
{"series": "A free film of a compound in the phase monoclinic (P2₁/c) with (110) faces, 8 layers of cations thick, in a 2×1 cell, at its crystal's own lattice, bare", "what_changes": "the compound", "about": "These values are gathered from the members' own records, and the series may have further members that aren't given here. A pair of members is compared in the methods that have both. The methods disagree on it if two put it in opposite orders, each by more than any stated margin, and it's otherwise too close to tell if one is within that margin. Signs are counted likewise. A percentage is null where the mean size is within the margin. Agreement between methods doesn't show that they're right.", "quantities": [{"quantity": "the mean surface energy of its two faces, in J/m²", "methods_and_checks": ["Single points, in VASP unless another code is named, on r²SCAN+rVV10 structures that the learned potential PET-MAD searched, at 0 K with static nuclei. One-shot HSE06 is HSE06's energy and levels on r²SCAN+rVV10's orbitals, without self-consistency. r²SCAN+rVV10's bare surface energies, as means over Wulff shapes, against 17 measured on oxides, nearly all by calorimetry on powders: 28% off on average (our mark is 25%), and 7 are too large in size; the changes between them are 79% off (mark 50%), and 37 of 49 go the right way. This missed our marks. The measurements disagree too: monoclinic ZrO2 has 3.45 J/m² by its heat of solution (Radha et al., 2009), and 1.93 by that of adsorbing water (Drazin and Castro, 2015). r²SCAN+rVV10's shifts of the outer atoms, against 18 from diffraction on TiO2, Al2O3, MgO and ZnO: 64% off on average (our mark is 40%), and 12 are too large in size; 16 of 18 have the right sign. This missed our marks. A search with twice the effort, from another seed, found a lower form, by over 0.02 J/m², in 0 of 40 bare films that keep their phase. The largest gain was 0.00 J/m², or 0% of their mean surface energy. The records give the forms so found, but a film with no such start may have missed as much."], "members": [{"member": "HfO2", "r²SCAN+rVV10": 1.9, "r²SCAN": 1.662, "PBEsol": 1.53, "LDA": 1.719, "one-shot HSE06": 1.515}, {"member": "ZrO2", "r²SCAN+rVV10": 1.711, "r²SCAN": 1.492, "PBEsol": 1.372, "LDA": 1.563, "one-shot HSE06": 1.372}, {"member": "Hf0.5Zr0.5O2", "r²SCAN+rVV10": 1.804, "r²SCAN": 1.575, "PBEsol": 1.45, "LDA": 1.639, "one-shot HSE06": 1.442}], "agreement": {"margin": 0.02, "all methods": {"on_each_member's_sign": {"agree": 3, "disagree": 0}, "on_each_pair's_order": {"agree": 3, "disagree": 0}}, "r²SCAN against r²SCAN+rVV10": {"on_each_member's_sign": {"agree": 3, "disagree": 0}, "on_each_pair's_order": {"agree": 3, "disagree": 0}, "mean_difference": -0.229, "mean_absolute_difference_as_percent_of_the_mean_size": 12.7, "mean_absolute_difference_in_changes_between_members_as_percent_of_their_mean_size": 10.1}, "PBEsol against r²SCAN+rVV10": {"on_each_member's_sign": {"agree": 3, "disagree": 0}, "on_each_pair's_order": {"agree": 3, "disagree": 0}, "mean_difference": -0.354, "mean_absolute_difference_as_percent_of_the_mean_size": 19.6, "mean_absolute_difference_in_changes_between_members_as_percent_of_their_mean_size": 16.4}, "LDA against r²SCAN+rVV10": {"on_each_member's_sign": {"agree": 3, "disagree": 0}, "on_each_pair's_order": {"agree": 3, "disagree": 0}, "mean_difference": -0.165, "mean_absolute_difference_as_percent_of_the_mean_size": 9.1, "mean_absolute_difference_in_changes_between_members_as_percent_of_their_mean_size": 17.5}, "one-shot HSE06 against r²SCAN+rVV10": {"on_each_member's_sign": {"agree": 3, "disagree": 0}, "on_each_pair's_order": {"agree": 3, "disagree": 0}, "mean_difference": -0.362, "mean_absolute_difference_as_percent_of_the_mean_size": 20.1, "mean_absolute_difference_in_changes_between_members_as_percent_of_their_mean_size": 24.3}}}, {"quantity": "the film's energy over the compound's usual crystal, in meV per cation", "methods_and_checks": ["Single points, in VASP unless another code is named, on r²SCAN+rVV10 structures that the learned potential PET-MAD searched, at 0 K with static nuclei. One-shot HSE06 is HSE06's energy and levels on r²SCAN+rVV10's orbitals, without self-consistency. r²SCAN+rVV10's bare surface energies, as means over Wulff shapes, against 17 measured on oxides, nearly all by calorimetry on powders: 28% off on average (our mark is 25%), and 7 are too large in size; the changes between them are 79% off (mark 50%), and 37 of 49 go the right way. This missed our marks. The measurements disagree too: monoclinic ZrO2 has 3.45 J/m² by its heat of solution (Radha et al., 2009), and 1.93 by that of adsorbing water (Drazin and Castro, 2015). r²SCAN+rVV10's shifts of the outer atoms, against 18 from diffraction on TiO2, Al2O3, MgO and ZnO: 64% off on average (our mark is 40%), and 12 are too large in size; 16 of 18 have the right sign. This missed our marks. A search with twice the effort, from another seed, found a lower form, by over 0.02 J/m², in 0 of 40 bare films that keep their phase. The largest gain was 0.00 J/m², or 0% of their mean surface energy. The records give the forms so found, but a film with no such start may have missed as much."], "members": [{"member": "HfO2", "r²SCAN+rVV10": 561.5, "r²SCAN": 491.1, "PBEsol": 452.0, "LDA": 508.1, "one-shot HSE06": 447.7}, {"member": "ZrO2", "r²SCAN+rVV10": 514.5, "r²SCAN": 448.4, "PBEsol": 412.6, "LDA": 469.9, "one-shot HSE06": 412.4}, {"member": "Hf0.5Zr0.5O2", "r²SCAN+rVV10": 538.0, "r²SCAN": 469.8, "PBEsol": 432.3, "LDA": 488.7, "one-shot HSE06": 429.9}], "agreement": {"margin": 3.0, "all methods": {"on_each_member's_sign": {"agree": 3, "disagree": 0}, "on_each_pair's_order": {"agree": 3, "disagree": 0}}, "r²SCAN against r²SCAN+rVV10": {"on_each_member's_sign": {"agree": 3, "disagree": 0}, "on_each_pair's_order": {"agree": 3, "disagree": 0}, "mean_difference": -68.2, "mean_absolute_difference_as_percent_of_the_mean_size": 12.7, "mean_absolute_difference_in_changes_between_members_as_percent_of_their_mean_size": 9.1}, "PBEsol against r²SCAN+rVV10": {"on_each_member's_sign": {"agree": 3, "disagree": 0}, "on_each_pair's_order": {"agree": 3, "disagree": 0}, "mean_difference": -106.0, "mean_absolute_difference_as_percent_of_the_mean_size": 19.6, "mean_absolute_difference_in_changes_between_members_as_percent_of_their_mean_size": 16.2}, "LDA against r²SCAN+rVV10": {"on_each_member's_sign": {"agree": 3, "disagree": 0}, "on_each_pair's_order": {"agree": 3, "disagree": 0}, "mean_difference": -49.1, "mean_absolute_difference_as_percent_of_the_mean_size": 9.1, "mean_absolute_difference_in_changes_between_members_as_percent_of_their_mean_size": 18.7}, "one-shot HSE06 against r²SCAN+rVV10": {"on_each_member's_sign": {"agree": 3, "disagree": 0}, "on_each_pair's_order": {"agree": 3, "disagree": 0}, "mean_difference": -108.0, "mean_absolute_difference_as_percent_of_the_mean_size": 20.1, "mean_absolute_difference_in_changes_between_members_as_percent_of_their_mean_size": 24.9}}}, {"quantity": "the film's gap, in eV", "methods_and_checks": ["Single points, in VASP unless another code is named, on r²SCAN+rVV10 structures that the learned potential PET-MAD searched, at 0 K with static nuclei. One-shot HSE06 is HSE06's energy and levels on r²SCAN+rVV10's orbitals, without self-consistency. The crystals' ionisation energies in HSE06, one-shot or self-consistent, against 9 from photoemission on oxides and GaN: 7% off on average (our mark is 10%), and 3 are too large in size; the changes between them are 71% off (mark 50%), and 24 of 27 go the right way. This missed our marks. A search with twice the effort, from another seed, found a lower form, by over 0.02 J/m², in 0 of 40 bare films that keep their phase. The largest gain was 0.00 J/m², or 0% of their mean surface energy. The records give the forms so found, but a film with no such start may have missed as much. One-shot gaps are wider than self-consistent ones by 10% in TiO2, 32% in CeO2, and within 5% of them in our other compounds that had both."], "members": [{"member": "HfO2", "r²SCAN+rVV10": 4.31, "one-shot HSE06": 5.32}, {"member": "ZrO2", "r²SCAN+rVV10": 4.19, "one-shot HSE06": 5.33}, {"member": "Hf0.5Zr0.5O2", "r²SCAN+rVV10": 4.13, "one-shot HSE06": 5.23}], "agreement": {"margin": 0.05, "one-shot HSE06 against r²SCAN+rVV10": {"on_each_member's_sign": {"agree": 3, "disagree": 0}, "on_each_pair's_order": {"agree": 2, "disagree": 0, "too_close_to_tell": 1}, "mean_difference": 1.08, "mean_absolute_difference_as_percent_of_the_mean_size": 25.7, "mean_absolute_difference_in_changes_between_members_as_percent_of_their_mean_size": 72.2}}}, {"quantity": "the crystal's ionisation energy through the film's faces, as their mean, in eV", "methods_and_checks": ["Single points, in VASP unless another code is named, on r²SCAN+rVV10 structures that the learned potential PET-MAD searched, at 0 K with static nuclei. One-shot HSE06 is HSE06's energy and levels on r²SCAN+rVV10's orbitals, without self-consistency. The crystals' ionisation energies in HSE06, one-shot or self-consistent, against 9 from photoemission on oxides and GaN: 7% off on average (our mark is 10%), and 3 are too large in size; the changes between them are 71% off (mark 50%), and 24 of 27 go the right way. This missed our marks. A search with twice the effort, from another seed, found a lower form, by over 0.02 J/m², in 0 of 40 bare films that keep their phase. The largest gain was 0.00 J/m², or 0% of their mean surface energy. The records give the forms so found, but a film with no such start may have missed as much. One-shot gaps are wider than self-consistent ones by 10% in TiO2, 32% in CeO2, and within 5% of them in our other compounds that had both."], "members": [{"member": "HfO2", "r²SCAN+rVV10": 6.19, "one-shot HSE06": 6.93}, {"member": "ZrO2", "r²SCAN+rVV10": 6.08, "one-shot HSE06": 6.81}, {"member": "Hf0.5Zr0.5O2", "r²SCAN+rVV10": 6.13, "one-shot HSE06": 6.86}], "agreement": {"margin": 0.05, "one-shot HSE06 against r²SCAN+rVV10": {"on_each_member's_sign": {"agree": 3, "disagree": 0}, "on_each_pair's_order": {"agree": 2, "disagree": 0, "too_close_to_tell": 1}, "mean_difference": 0.733, "mean_absolute_difference_as_percent_of_the_mean_size": 12.0, "mean_absolute_difference_in_changes_between_members_as_percent_of_their_mean_size": 9.1}}}, {"quantity": "the mean surface stress, in N/m", "methods_and_checks": ["Single points, in VASP unless another code is named, on r²SCAN+rVV10 structures that the learned potential PET-MAD searched, at 0 K with static nuclei. One-shot HSE06 is HSE06's energy and levels on r²SCAN+rVV10's orbitals, without self-consistency. It hasn't been checked against measurements. A search with twice the effort, from another seed, found a lower form, by over 0.02 J/m², in 0 of 40 bare films that keep their phase. The largest gain was 0.00 J/m², or 0% of their mean surface energy. The records give the forms so found, but a film with no such start may have missed as much."], "members": [{"member": "HfO2", "r²SCAN+rVV10": -0.36}, {"member": "ZrO2", "r²SCAN+rVV10": -0.53}, {"member": "Hf0.5Zr0.5O2", "r²SCAN+rVV10": -0.48}]}]}